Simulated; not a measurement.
{"formula": "Li2WO4", "space_group": "R-3", "property": "relaxed structure and ground state", "method": {"name": "BLYP", "program": "dft", "in_general": "The crystal is relaxed with density functional theory in a plane-wave PAW code, using BLYP, a GGA functional, with spin. DFT starts from a learned potential's guess (PET-MAD or PET-OMat) where that lies near the starting structure, and from the starting structure too where the guess goes far. A few collinear magnetic orders are tried wherever a moment survives, and the relaxation keeps the starting symmetry unless such an order lowers it. All this is at 0 K, for perfectly ordered crystals, without zero-point energy, spin–orbit coupling, a Hubbard U or long-range dispersion forces."}, "values": {"volume_Å3_per_atom": 14.42, "density_g_per_cm3": 4.31, "formation_energy_eV_per_atom": -2.502, "band_gap_eV": 5.02, "least_direct_gap_eV": 5.03, "magnetic_order": "none"}, "structure": {"cell": {"a": 14.654, "c": 9.767}, "sites": [["Li", "18f", 0.016, 0.2099, 0.414], ["Li", "18f", 0.0192, 0.2125, 0.0851], ["W", "18f", 0.0156, 0.2115, 0.7498], ["O", "18f", 0.0005, 0.3261, 0.7486], ["O", "18f", 0.0851, 0.2115, 0.9026], ["O", "18f", 0.0835, 0.2097, 0.5968], ["O", "18f", 0.096, 0.2098, 0.2492]], "relaxed_in": "BLYP", "starting_structure": "a measured one from the Crystallography Open Database", "before_relaxation": {"space_group": "R-3", "cell": {"a": 14.361, "c": 9.602}, "sites": [["Li", "18f", 0.014, 0.205, 0.409], ["Li", "18f", 0.027, 0.214, 0.089], ["W", "18f", 0.0204, 0.2157, 0.7493], ["O", "18f", 0.001, 0.3285, 0.7498], ["O", "18f", 0.0909, 0.2147, 0.9007], ["O", "18f", 0.097, 0.2205, 0.5972], ["O", "18f", 0.0995, 0.2112, 0.25]]}}, "measured": ["Measured at an unlisted temperature: a = 14.361 Å and c = 9.602 Å (Zachariasen and Plettinger, Acta Crystallographica 14, 229, 1961; COD 2310515). The relaxed volume is 5.9% larger. In the measured cell, the relaxed fractional coordinates put every atom within 0.18 Å of its measured place."], "notes_on_the_results": {"notes": ["Relaxed Li₂WO₄: space group R-3, 42 atoms in the primitive cell, 14.42 Å³ per atom, 4.31 g/cm³", "Neighbours: Li1 and Li2 have 4 O at 1.97 to 2.04 Å [LiO₄ tetrahedron, angles 104 to 116°]. W has 4 O (3 at 1.80 and 1 at 1.81 Å) [WO₄ tetrahedron]. O1, O2, O3 and O4 have 1 W at 1.80 to 1.81 Å and 2 Li at 1.97 to 2.04 Å. The shortest Li–Li distance is 3.21 Å and Li–W 3.28 Å.", "Formation energy: −2.502 eV per atom, from bcc Li (space group Im-3m), bcc W (space group Im-3m) and O₂ molecules.", "Magnetism: no moments survive from a start with parallel spins.", "Band gap (BLYP): 5.02 eV, indirect, from Γ to the zone-boundary point k = (0.5, 0.5, 0). The least direct gap is 5.03 eV, at a point near k = (0.07, 0, 0.27). Here k is in the reciprocal axes of the conventional cell."]}, "run_times": {"this_calculation": ["The learned potential PET-MAD, first guess at the structure, which DFT may not use (42 atoms): 15 s on 4 vCPUs (AMD EPYC).", "BLYP single point, 2 runs (42 atoms): 8 s (4×4×4 k-mesh) and 13 s (3×3×3 k-mesh, spin-polarised) on 16 vCPUs (AMD EPYC).", "BLYP relaxation (42 atoms, 3×3×3 k-mesh, 7 steps): 12 s on 16 vCPUs (AMD EPYC).", "BLYP single point with band energies, 2 runs (42 atoms, 3×3×3 k-mesh): 26 s (bands at 50 k-points) and 33 s (bands at 47 k-points) on 16 vCPUs (AMD EPYC).", "Together these used 26 vCPU-minutes."]}}